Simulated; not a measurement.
{"formula": "CaV3O8", "space_group": "C2/m", "property": "core-level binding energy in X-ray photoemission", "of": {"line": "O 1s"}, "method": {"name": "HSE06 without the valence electrons' spin–orbit coupling, with a core electron taken out of one atom in a supercell of 48 atoms, and the valence electrons relaxed (ΔSCF)", "program": "dft", "known_error": "In our tests without moments, this calculation in HSE06 missed 25 measured lines of B to Ti by 0.45 eV on average, mostly on the low side."}, "notes": ["The spins were started in the crystal's ferromagnetic order, but without its U.", "Counted from the valence band's top, an energy tells as much of that top as of the atom's charge, and a spectrum that is counted from the Fermi level would lie higher.", "The sites of O are numbered as the structure lists them, and a value without a site is the mean over its atoms.", "The energies are the calculation's own, with no measured line to set their scale. In the supercell, the DFT code's search for a lower state of the electrons was off. Satellites, vibrations and surfaces are left out.", "The remaining notes are on the crystal's structure and ground state.", "r²SCAN+U can choose the wrong magnetic order, or give one to a crystal that really has none.", "A U can give moments to a compound with one d electron that really has none, as it does the metal SrVO₃, and VO₂, whose ions really pair."], "caution": "The crystal's structure or ground state is in some doubt; see the notes after the results.", "values": {"binding_energy_from_the_valence_band_top_eV": 527.09, "binding_energy_from_the_valence_band_top_by_site_eV": {"O1": 527.13, "O2": 527.04, "O3": 527.09}, "counted_from": "the valence band's top"}, "structure": {"cell": {"a": 8.387, "b": 5.614, "c": 6.78, "beta": 90.91}, "sites": [["Ca", "2a", 0, 0, 0], ["V", "2c", 0, 0, 0.5], ["V", "4i", 0.3629, 0, 0.726], ["O", "4i", 0.2172, 0, 0.5434], ["O", "4i", 0.2794, 0, 0.9427], ["O", "8j", 0.0237, 0.2402, 0.2903]], "relaxed_in": "r²SCAN+U (U = 1 eV on V)", "starting_structure": "a calculated one from the Open Quantum Materials Database"}, "ground_state": {"method": "r²SCAN+U", "program": "dft", "energy_above_hull_meV_per_atom": 16, "magnetic_order": "ferromagnetic", "kind_of_order_is_decided_in_this_method": false}, "notes_on_the_results": {"notes": ["The same calculation in plain r²SCAN gives a mean of 529.22 eV. Part of that difference is the core's own, and alike in all of the element's crystals.", "The hole leaves the supercell charged. The DFT code adds 0.49 eV for its periodic images, with the electrons' permittivity of 4.2 to 5.4 that it gives in PBEsol+U.", "The remaining notes are on the crystal's structure and ground state.", "Learned potentials relaxed some other structures of this formula and put them higher, and DFT didn't calculate them, so one may still be lower.", "The magnetic order is undecided, since the lowest states are too close to rank with confidence.", "The gap depends on the order: in r²SCAN+U and on the same k-points, another state, with opposed spins and no net moment, has a gap that is 0.19 eV wider."]}, "run_times": {"this_property": ["HSE06 single point (12 atoms, 48 k-points, spin-polarised): 72 s on 16 vCPUs (AMD EPYC).", "PBEsol+U DFPT permittivity and Born charges with their ground state (12 atoms, 245 k-points, 384-point k-mesh for the field's response in a reduced basis, spin-polarised): 2.8 min on 16 vCPUs (AMD EPYC).", "pydefect, image-charge correction: 2 s on 4 vCPUs (Intel Xeon).", "HSE06 ΔSCF core-level binding energy from a ground state and a core-hole run, 2 runs (48 atoms, 12 k-points, spin-polarised): 49 to 86 min each on 16 vCPUs (AMD EPYC).", "HSE06 ΔSCF core-level binding energy from a ground state and a core-hole run (48 atoms, 12 k-points, spin-polarised): 34 min on 32 vCPUs (AMD EPYC).", "r²SCAN+U single point (12 atoms, 48 k-points, spin-polarised): 6 s on 4 vCPUs (AMD EPYC).", "r²SCAN single point (12 atoms, 48 k-points, spin-polarised): 9 s on 4 vCPUs (AMD EPYC).", "r²SCAN ΔSCF core-level binding energy from a ground state and a core-hole run, 3 runs (48 atoms, 12 k-points, spin-polarised): 67 s to 2.6 min each on 16 vCPUs (AMD EPYC), summing to 5.5 min.", "Together these used 57 vCPU-hours."]}}